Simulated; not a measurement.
{"formula": "KMgCo2Cl8", "space_group": "P-1", "property": "magnetic ground state among collinear orders", "method": {"name": "r²SCAN+U+rVV10 (U = 2.3 eV on Co)", "program": "dft", "known_error": "On oxides and halides with a U in our tests, it told rightly whether a magnet has a net moment or is an antiferromagnet in 158 of 184, missed measured ordered moments by 0.3 μB on average, and gave an order to 10 of 11 that really have none. Its competing phases and elements may have used any of our builds. Put on one zero, their energies agreed within 0.13 meV per atom in nine of ten, but about one magnetic run in fifty ended in another state."}, "notes": ["The moments are spins alone, and a site's is that within a sphere whose radius is about 0.4 of its atom's shortest bond.", "A label such as Cl3 counts that element's sites, in the structure's order.", "In our tests on five chlorides and bromides, the gap in r²SCAN with a U was up to 1.5 eV too narrow."], "caution": "Some of these results are doubtful; see the notes after them.", "structure": {"cell": {"a": 6.132, "b": 6.229, "c": 9.269, "alpha": 72.05, "beta": 73.11, "gamma": 60.58}, "sites": [["K", "1a", 0, 0, 0], ["Mg", "1h", 0.5, 0.5, 0.5], ["Co", "2i", 0.247, 0.2388, 0.2608], ["Cl", "2i", 0.1284, 0.7749, 0.6703], ["Cl", "2i", 0.2161, 0.5737, 0.3256], ["Cl", "2i", 0.3436, 0.2962, 0.0073], ["Cl", "2i", 0.4332, 0.1291, 0.6586]], "relaxed_in": "r²SCAN+U+rVV10 (U = 2.3 eV on Co)", "starting_structure": "a calculated one from the Alexandria database"}, "values": {"magnetic_order": "antiferromagnetic", "kind_of_order_is_decided_in_this_method": false, "net_moment_μB_per_formula_unit": 0.0, "site_moments_μB": {"Co": [2.67, -2.67], "Cl3": [0.2, -0.2], "Cl2": [0.07, -0.07], "Cl4": [0.08, -0.08], "Cl1": [0.07, -0.07]}, "list_of_orders": [{"order": "the ground state's order (spins opposed in none of the Co–Co pairs at 5.38 Å, all at 5.53 Å and all at 5.55 Å)", "energy_meV_per_magnetic_atom": -0.8}, {"order": "spins opposed in all of the Co–Co pairs at 5.38 Å, none at 5.53 Å and none at 5.55 Å", "energy_meV_per_magnetic_atom": -0.5}, {"order": "parallel spins", "energy_meV_per_magnetic_atom": 0}, {"order": "spins opposed in all of the Co–Co pairs at 5.38 Å, all at 5.53 Å and all at 5.55 Å", "energy_meV_per_magnetic_atom": 0.0}]}, "ground_state": {"method": "r²SCAN+U+rVV10", "program": "dft", "energy_above_hull_meV_per_atom": 101}, "notes_on_the_results": {"notes": ["By their coarse meshes of k-points, the list's energies can be several meV off.", "The crystal's relaxation began in space group R-3 with 12 atoms in the primitive cell, and didn't keep that symmetry.", "The magnetic order is undecided, since the lowest states are too close to rank with confidence. One of them has a net moment of 7.0 μB per formula unit, and the values are for another. Spins are parallel out to 5.38 Å, and opposed in all of the Co–Co pairs at 5.53 Å and in all at 5.55 Å. The spins form (100) layers 2.7 Å apart, two up and two down.", "This is the lowest state found from 23 collinear starts. The list's distances and energies, per Co, are from rougher runs with fewer k-points, on the structure relaxed from parallel spins. With the full k-points, and relaxed only where that promised a gain, this state lies 0.8 meV per Co below parallel spins. Relaxing this order promised next to no gain, so its structure is the one to which the parallel start relaxed. The list leaves out further states, from +0.2 up.", "The electrons with a U may settle in several states, and this is the lowest that a search found in this cell. A run that starts from free atoms' orbitals, with high parallel spins, ends instead in a metal. That lies 4 meV per atom above the lowest state that a search of the orbitals finds, with both on a starting guess that a learned potential had relaxed and DFT hadn't."]}}